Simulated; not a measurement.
{"formula": "Ni3IrGe4", "space_group": "Pm", "property": "plasma frequency and Fermi velocity", "method": {"name": "r²SCAN", "program": "The DFT code and BoltzTraP2 26.3.1", "known_error": "In our tests on 28 metals, its plasma frequencies missed the measured ones by 13% in the median and were mostly too high, most of all in the magnets Fe and FeSn, at 1.7 and 2.6 times the measured."}, "notes": ["BoltzTraP2 interpolated the bands from 496 irreducible k-points. The sums over the Fermi surface are at 300 K, without spin–orbit coupling. The plasma frequency is Drude's, unscreened. All electrons are taken to have one mean free path λ, which isn't calculated. Correlations that make electrons heavier are left out."], "values": {"plasma_frequency_eV": 3.63, "rms_fermi_velocity_1e5_m_per_s": 5.07, "resistivity_times_mean_free_path_1e-16_ohm_m2": 20.0, "lowest_plasma_frequency_eV": 2.72, "highest_plasma_frequency_eV": 4.13, "resistivity_times_mean_free_path_along_best_axis_1e-16_ohm_m2": 16.0, "resistivity_times_mean_free_path_along_worst_axis_1e-16_ohm_m2": 34.9}, "structure": {"cell": {"a": 5.359, "b": 3.478, "c": 5.978, "beta": 90.04}, "sites": [["Ni", "1a", 0, 0, 0], ["Ni", "1a", 0.4941, 0, 0.1056], ["Ni", "1b", 0.5046, 0.5, 0.4965], ["Ir", "1b", 0.0031, 0.5, 0.6108], ["Ge", "1a", 0.3173, 0, 0.724], ["Ge", "1a", 0.8056, 0, 0.3761], ["Ge", "1b", 0.1933, 0.5, 0.2166], ["Ge", "1b", 0.6899, 0.5, 0.898]], "relaxed_in": "r²SCAN", "starting_structure": "a calculated one from the Open Quantum Materials Database"}, "ground_state": {"method": "r²SCAN", "program": "dft", "energy_above_hull_meV_per_atom": 8, "magnetic_order": "none"}, "notes_on_the_results": {"notes": ["The plasma frequency is 4.13 eV along b, 3.87 at 3° from the normal to the bc plane and 2.72 at 3° from c, with a root mean square of 3.63. On their own k-mesh, these sums have 0.27 states per eV and atom at the Fermi level.", "The resistivity times λ is 16.0 × 10⁻¹⁶ Ω m² at 2° from the normal to the bc plane, 17.1 along b and 34.9 at 2° from c, with a harmonic mean of 20.0."]}, "run_times": {"this_property": ["r²SCAN single point with band energies, 3 runs (8 atoms, 400 k-points): from 12 s (bands at 189 k-points) to 19 s (bands at 320 k-points) on 16 vCPUs (AMD EPYC), summing to 48 s.", "BoltzTraP2, band interpolation and Boltzmann transport, 2 runs (8 atoms, 4 bands): 5 s (189 irreducible k-points) and 5 s (496 irreducible k-points) on 4 vCPUs (Intel Xeon).", "Together these used 13 vCPU-minutes."]}}